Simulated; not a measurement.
{"formula": "CdSnAsP", "space_group": "I2_12_12_1", "property": "point defect", "of": {"defect": "Li on Cd's site"}, "method": {"name": "HSE06 supercell at one k-point, with the atoms held where r²SCAN+rVV10 left them after a search in PBEsol, and corrected for its size", "program": "VASP 6.6.1, with our DFT code for the band gap and the permittivities, and pydefect 0.10.1 for the correction", "known_error": "Only two deep acceptors' levels were checked, which were 0.06 and 0.13 eV deeper than measured."}, "notes": ["Charges from +1 to −1 were calculated, in a supercell of 48 atoms whose images lie 11.2 Å apart. There, at one mean-value k-point, away from Γ, VASP relaxed eight defect structures with PBEsol, and then, with r²SCAN+rVV10, the best at each charge that the defect held. A relaxation stops, often at its first step in the second functional, once it is predicted to gain under 4 meV more in the first or 8 meV in the second, and that gain is counted. One that runs out of steps may have up to 50 meV left. The size correction (after Kumagai and Oba) uses a static permittivity of 13.5 to 14.3 by axis, from our DFT code's perturbation theory with r²SCAN. That functional gives this crystal a direct gap of only 0.42 eV, so the permittivity is a rough one, from a coarse k-mesh that avoids the points of high symmetry.", "Only the nearest neighbours are listed, so longer bonds may be left out.", "A shallow level's depth isn't the hybrid's own, since the model takes its mass and permittivity from the study in r²SCAN."], "caution": "Some of these results are doubtful; see the notes after them.", "structure": {"cell": {"a": 5.967, "b": 6.04, "c": 11.78}, "sites": [["Cd", "4c", 0, 0.25, 0.1157], ["Sn", "4c", 0, 0.25, 0.6237], ["As", "4a", 0.2479, 0, 0.25], ["P", "4b", 0.25, 0.5122, 0]], "relaxed_in": "r²SCAN+rVV10", "starting_structure": "a calculated one, made by putting other elements into a structure from the Materials Project or the Crystallography Open Database and relaxing it with the learned potential PET-OMat"}, "values": {"host_band_gap_eV": 0.75, "stable_charges": [0, -1], "transition_levels": [{"charges": "0/-1", "above_valence_band_eV": 0.03, "below_conduction_band_eV": 0.72, "kind": "shallow acceptor"}]}, "ground_state": {"method": "r²SCAN+rVV10", "program": "our DFT code", "energy_above_hull_meV_per_atom": 4, "magnetic_order": "none"}, "notes_on_the_results": {"notes": ["VASP then ran HSE06 on two of the defect's structures and on the perfect cell, with the atoms held. Those are the states that were stable in r²SCAN or might become so, and the hybrid hasn't tested any other charge. The valence-band top is the perfect cell's highest level, moved by r²SCAN's step from its k-point to the true top, and the gap of 0.7 eV is HSE06's by our DFT code. These values leave out spin–orbit coupling, which narrows the ground state's gap by 0.04 eV.", "As the Fermi level rises through the gap, the defect's charge goes from 0 to −1. (0/−1) is shallow: no deeper state of its hole was found, and a hydrogen-like model with a calculated band mass of 0.38 free-electron masses binds it by roughly 0.027 eV. No positive state was found to be stable in the gap.", "Counting from the valence-band top, the study from r²SCAN+rVV10's energies, in the same gap, has (0/−1) shallow, about 0.027 eV from the valence-band top by a hydrogen-like model.", "At a charge of −1, it has 2 P at 2.46 Å and 2 As at 2.52 Å, where Cd had 2 P at 2.57 Å and 2 As at 2.64 Å.", "In HSE06 some of the charge is in a band at a charge of 0, so that state is left out.", "These further numbers aren't settled. A state at a charge of 0 isn't counted, since some of the charge is in a band. If it is counted, then by HSE06's own states, at 0 and −1, (0/−1) lies 0.11 eV above the valence-band top. The energy of so spread a hole depends on the cell. At its one k-point, the perfect crystal's highest filled level lies 0.14 eV below the valence-band top, and the hole gains up to 0.10 eV by exchange with itself.", "Another form of this crystal is 2 meV per atom lower, so this one may be unstable to a distortion that this supercell can't hold.", "The remaining notes are on the crystal's structure and ground state.", "In r²SCAN+rVV10, a gap as narrow as this crystal's is often half the real one, or less."]}, "run_times": {"this_property": ["Our DFT code, r²SCAN single point, 2 runs (8 atoms): 11 s (48 k-points) and 15 s (200 k-points) on 4 vCPUs (AMD EPYC).", "Our DFT code, r²SCAN single point with band energies (8 atoms, 135 k-points, bands at 115 k-points): 12 s on 16 vCPUs (AMD EPYC).", "Our DFT code, r²SCAN single point with band energies, 2 runs (8 atoms, bands at 4 k-points): 9 s (5×5×5 k-mesh) and 16 s (135 k-points) on 4 vCPUs (AMD EPYC).", "Our DFT code, HSE06 single point (8 atoms, 75 k-points): 52 s on 16 vCPUs (AMD EPYC).", "Our DFT code, r²SCAN DFPT permittivity and Born charges with their ground state (8 atoms, 48 k-points): 4.8 min on 4 vCPUs (AMD EPYC).", "Our DFT code, r²SCAN DFPT Γ-point phonons with their ground state (8 atoms, 48 k-points): 12 min on 16 vCPUs (AMD EPYC).", "pydefect, finite-size charge corrections, 8 runs: 2 s each on 4 vCPUs (AMD EPYC), summing to 16 s.", "Its runs, timed or not, include those on the perfect crystal, and the semilocal search for the defect's structures."]}}